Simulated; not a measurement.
{"formula": "EuMoO4Br", "space_group": "P-1", "property": "magnetic ground state among collinear orders", "method": {"name": "r²SCAN", "program": "dft", "known_error": "On compounds whose moments are Eu's in our tests, it told rightly whether a magnet has a net moment or is an antiferromagnet in 40 of 65, gave a net moment to 25 of the 51 antiferromagnets, and gave moments to all 6 that have no magnetic order. Its competing phases and elements may have used any of our builds. Put on one zero, their energies agreed within 0.13 meV per atom in nine of ten, but about one magnetic run in fifty ended in another state."}, "notes": ["The moments are spins alone, and a site's is that within a sphere whose radius is about 0.4 of its atom's shortest bond.", "A label such as Eu1 counts that element's sites, in the structure's order.", "The polarisation is averaged over about 0.1 eV.", "r²SCAN can make the volume of a compound of divalent Eu 5% too small. It also binds trivalent Eu too weakly, by about 0.6 eV for each Eu atom beyond its usual error, in our test against measurement.", "r²SCAN can choose the wrong magnetic order in a metal."], "caution": "Some of these results are doubtful; see the notes after them.", "structure": {"cell": {"a": 6.87, "b": 7.337, "c": 11.332, "alpha": 105.89, "beta": 106.77, "gamma": 92.72}, "sites": [["Eu", "2i", 0.1052, 0.3545, 0.2338], ["Eu", "2i", 0.1587, 0.1298, 0.7423], ["Mo", "2i", 0.224, 0.8151, 0.1301], ["Mo", "2i", 0.274, 0.592, 0.6276], ["O", "2i", 0.1001, 0.0186, 0.1791], ["O", "2i", 0.1144, 0.6547, 0.1949], ["O", "2i", 0.1663, 0.734, 0.9624], ["O", "2i", 0.1574, 0.7928, 0.6958], ["O", "2i", 0.1793, 0.5081, 0.4581], ["O", "2i", 0.2062, 0.4211, 0.6982], ["O", "2i", 0.46, 0.3524, 0.3259], ["O", "2i", 0.4897, 0.867, 0.2032], ["Br", "2i", 0.2411, 1.0033, 0.4865], ["Br", "2i", 0.3162, 0.2922, 0.0254]], "relaxed_in": "r²SCAN", "starting_structure": "a guess, made by putting other elements into another crystal's structure, and relaxing or resizing it with learned potentials"}, "values": {"magnetic_order": "ferromagnetic", "kind_of_order_is_decided_in_this_method": false, "net_moment_μB_per_formula_unit": 6.19, "magnetisation_T": 0.55, "site_moments_μB": {"Eu1": 6.05, "Eu2": 6.09, "Br1": 0.06, "Br2": -0.08}, "spin_polarisation_at_fermi_level_percent": 85, "list_of_orders": [{"order": "parallel spins", "energy_meV_per_magnetic_atom": 0}, {"order": "spins opposed in all of the Eu1–Eu2 pairs at 4.02 Å, all at 4.25 Å, none of the Eu2–Eu2 pairs at 5.05 Å and none of the Eu1–Eu2 pairs at 5.48 Å", "energy_meV_per_magnetic_atom": 1.0}, {"order": "spins opposed in none of the Eu1–Eu2 pairs at 4.02 Å, all at 4.25 Å, none of the Eu2–Eu2 pairs at 5.05 Å and all of the Eu1–Eu2 pairs at 5.48 Å", "energy_meV_per_magnetic_atom": 1.4}]}, "ground_state": {"method": "r²SCAN", "program": "dft", "energy_above_hull_meV_per_atom": 0}, "notes_on_the_results": {"notes": ["By their coarse meshes of k-points, the list's energies can be several meV off.", "Its Eu has a moment of about 6 μB, which marks it as trivalent, or nearly so. The real trivalent ion has no moment in its ground state, since its orbital moment, which is left out here, cancels its spin. r²SCAN also puts its one empty majority-spin 4f level at or just above the Fermi level, which closes any real gap or makes it far too narrow.", "The magnetic order is undecided, since the lowest states are too close to rank with confidence. One of them has opposed spins and no net moment, and the values are for another.", "This is the lowest state found from 14 collinear starts. The list's distances and energies, per Eu, are from rougher runs with fewer k-points, on the structure relaxed from parallel spins. With the full k-points, and relaxed only where that promised a gain, the best other state lies 1.0 meV per Eu higher. The list leaves out further states, from +1.7 up.", "The ground state's Fermi level lies about 0.3 eV below a gap of about 2.5 eV, with 4 holes between them for every 28 atoms. The majority spin has a gap of 0.09 eV, with the Fermi level within 0.05 eV of its upper edge. r²SCAN puts europium's filled 4f states too high, which often closes a gap, and then makes its magnetic order and spin polarisation unreliable. In that functional the crystal's electrons nearly fill whole bands, so the real one may well be a semiconductor."]}}